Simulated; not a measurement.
{"formula": "TlFe2AuI8", "space_group": "C2/m", "property": "orbital make-up of the electronic states", "method": {"name": "r²SCAN+U+rVV10 (U = 2.5 eV on Fe), with Löwdin's projections of the states", "program": "our DFT code", "known_error": "In our tests on eleven compounds of Cr to Ni, VASP's U, which acts on other orbitals than our DFT code's, gave the d states 1 to 9 points more of the valence edge, in one made the lowest empty state another band's, and moved the d states' centre up by up to 0.4 eV and the anion's p down by up to 0.6 in the five where those were compared, while another choice of orbitals often changes a share by 10 to 60% of itself."}, "notes": ["Our DFT code projects the states on free atoms' orbitals, made orthogonal by Löwdin's method, and our own script averages over energy, so counts and shares are approximate.", "A shell's centre is the mean energy of the middle 80% of its filled states, over all its element's atoms, and its marks are the means around their 10% and 90% points. Its count includes its share of the bonds, so a formally empty shell has one too.", "Energies are from the valence-band top, and states are counted down to −12 eV, or −17 for Tl 6s, Tl 6p and I 5p. A shell may have gaps between its marks, so its centre is a mean and needn't be a level. Weight in a distant band can pull a mark far out, and the centre too.", "The U lowers the filled states of the shell that it acts on and raises the empty ones, so these figures depend on its size.", "The shares of the highest filled and the lowest empty state are means over any states that are degenerate with them. Those within 0.3 eV can differ, since a flatter band nearby can outweigh that state.", "The rest of the states lies in shells that aren't named, such as most elements' outer s, or in no orbital, as between the atoms. Most metals' empty p shells aren't projected on, so their neighbours' counts and shares take in part of that weight.", "These states are calculated without spin–orbit coupling, which would split Au 5d, I 5p and Tl 6p.", "The remaining notes are on the crystal's structure and ground state.", "In our tests on five chlorides and bromides, the gap in r²SCAN with a U was up to 1.5 eV too narrow.", "r²SCAN+U+rVV10 can choose the wrong magnetic order, or give one to a crystal that really has none."], "caution": "The crystal's structure or ground state is in some doubt; see the notes after the results.", "structure": {"cell": {"a": 11.28, "b": 8.462, "c": 9.977, "beta": 96.46}, "sites": [["Tl", "2a", 0, 0, 0], ["Fe", "4i", 0.3802, 0, 0.7299], ["Au", "2c", 0, 0, 0.5], ["I", "4i", 0.242, 0, 0.5037], ["I", "4i", 0.2956, 0, 0.9556], ["I", "8j", -0.017, 0.2571, 0.2759]], "relaxed_in": "r²SCAN+U+rVV10 (U = 2.5 eV on Fe)", "starting_structure": "a calculated one from the Alexandria database"}, "values": {"filled_shells": {"Tl 6s": {"electrons_per_atom": 2.0, "centre_eV": -4.61, "lower_mark_eV": -5.5, "upper_mark_eV": -1.2}, "Tl 6p": {"electrons_per_atom": 0.9, "centre_eV": null, "lower_mark_eV": null, "upper_mark_eV": -1.4}, "Fe 3d": {"electrons_per_atom": 6.1, "centre_eV": -5.84, "lower_mark_eV": -6.6, "upper_mark_eV": -1.7}, "Au 5d": {"electrons_per_atom": 9.7, "centre_eV": -3.12, "lower_mark_eV": -4.3, "upper_mark_eV": -1.2}, "I 5p": {"electrons_per_atom": 5.3, "centre_eV": -2.25, "lower_mark_eV": -4.3, "upper_mark_eV": -0.9}}, "shares_within_0.3_eV_of_the_valence_band_top_percent": {"I 5p": 62, "Au 5d": 21, "Fe 3d": 12, "the rest": 5}, "shares_within_0.3_eV_of_the_conduction_band_bottom_percent": {"Fe 3d": 60, "I 5p": 31, "Au 5d": 2, "Tl 6p": 1, "the rest": 5}, "shares_of_the_highest_filled_state_percent": {"I 5p": 70, "Au 5d": 21, "Fe 3d": 2, "the rest": 7}, "shares_of_the_lowest_empty_state_percent": {"Fe 3d": 69, "I 5p": 26, "the rest": 4}}, "ground_state": {"method": "r²SCAN+U+rVV10", "program": "our DFT code", "energy_above_hull_meV_per_atom": 130, "magnetic_order": "antiferromagnetic"}, "notes_on_the_results": {"notes": ["Part of Tl 6p lies far down, among the s bands, which pull its lower mark down to −12.6 eV, and can pull its centre too, which comes out at −4.29 eV, so neither is given as a value.", "The remaining notes are on the crystal's structure and ground state.", "The crystal's relaxation moved far from the starting structure.", "The electrons with a U may settle in several states, and this is the lowest that a search found in this cell.", "The ground state's band edges weren't searched for again with spin–orbit coupling, so its gap with that may be too wide."]}, "run_times": {"this_property": ["Our DFT code, r²SCAN+U+rVV10 single point with density of states (24 atoms, 48 k-points, 294-point k-mesh for the density of states, spin-polarised): 10 min on 16 vCPUs (Intel Xeon)."]}}